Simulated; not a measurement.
{"formula": "YFe4Si6", "space_group": "I-42m", "property": "Bader charges", "method": {"name": "r²SCAN, with Bader's analysis of the density", "program": "our DFT code", "known_error": "In our tests on over 100 crystals, our DFT code's and VASP's mean charges of an element differed by 0.01 e in the median, and by about 0.3 e at most, in perchlorates, where our DFT code's match a calculation with all the electrons."}, "notes": ["Sites are numbered by element in the order of the structure's list, and are given only where an element's atoms differ by 0.05 e or more.", "A Bader charge is not an oxidation state: in a salt it's usually smaller, and in an alloy it also counts how the atoms share the space.", "Our own script averages the atoms' charges, and gives any maximum of the density on a bond between two like atoms of a non-metal or metalloid to those atoms.", "Electrons between the atoms, as in an electride, count as an atom's unless the density has a maximum there.", "The remaining notes are on the crystal's structure and ground state.", "r²SCAN puts the magnetic metals Cr, Fe and Co too low in energy beside many of their compounds, so one that has been made can seem unstable, most of all where that element is among its competing phases.", "r²SCAN can give a metal moments that are too large, or that the real one lacks, and can choose the wrong order."], "caution": "The crystal's structure or ground state is in some doubt; see the notes after the results.", "values": {"mean_charges_e": {"Y": 1.7, "Fe": -0.62, "Si": 0.13}, "charges_of_unlike_sites_e": {"Si1": 0.02, "Si2": 0.18}, "mean_basin_volumes_Å3": {"Y": 13.7, "Fe": 12.6, "Si": 14.5}}, "structure": {"cell": {"a": 6.013, "c": 8.356}, "sites": [["Y", "2a", 0, 0, 0], ["Fe", "8i", 0.1612, 0.1612, 0.4106], ["Si", "4c", 0, 0.5, 0], ["Si", "8i", 0.1871, 0.1871, 0.6987]], "relaxed_in": "r²SCAN", "starting_structure": "a calculated one from the Open Quantum Materials Database"}, "ground_state": {"method": "r²SCAN", "program": "our DFT code", "energy_above_hull_meV_per_atom": 115, "magnetic_order": "antiferromagnetic"}, "notes_on_the_results": {"notes": ["The remaining notes are on the crystal's structure and ground state.", "In its magnetic order, a distortion shifts atoms by up to 0.03 Å, which is averaged out in the structure that is given."]}, "run_times": {"this_property": ["Our DFT code, r²SCAN single point with Bader charges (22 atoms, 300 k-points, spin-polarised): 2.3 min on 16 vCPUs (AMD EPYC)."]}}